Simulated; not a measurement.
{"molecule": "AlCl2(OSiH3)", "what": "The cross section and rate for the ionisation of dichloro(siloxo)aluminium by electrons, with its polarisability, in the gas", "formula": "H3AlCl2OSi", "ligands": {"OSiH3": "siloxo"}, "about": "Each species is calculated as one molecule in vacuum, in its lowest form found. Molecules are chosen to fill series, and some have never been made.", "series": ["The ions of MCl2(OSiH3), in the gas", "The ions of Al(OSiH3)X2, in the gas", "The ions of AlCl2X, in the gas", "The ions of AlClₙ(OSiH3), in the gas"], "method": {"structure": "The lowest form found of the neutral, a singlet, from starts that the learned potential OrbMol-v2 proposed. It was relaxed in ωB97X-D3(BJ), in PySCF.", "cross_section": "The binary-encounter-Bethe (BEB) model of Kim and Rudd (Phys. Rev. A 50, 3954), a formula with no fitted constant, on the binding and kinetic energies of Hartree–Fock orbitals from PySCF 2.15.1. Those are in def2-TZVP. The level with the largest share (85%) of the orbital that ωB97X-D3(BJ)'s ion lacks is moved to ωB97M-V's vertical ionisation energy, as is any that lies above that, and the others keep Hartree–Fock's energies, which are often too deep. The rates depend strongly on those levels, so they're rougher than the peak. It's the total over all the ions that a collision gives, but leaves out excitation followed by autoionisation. Orbitals of like energies are listed together. Atoms beyond Ne have that basis uncontracted, and SBKJC core potentials, after Huo and Kim (Chem. Phys. Lett. 319, 576). Ionisation from those cores is left out.", "on_G₀W₀'s_levels": "The same sum, on ωB97X-D3(BJ)'s orbitals in that basis, with their binding energies from PySCF's G₀W₀ (density-fitted, by analytic continuation), and with no level moved. Each estimates a band of the photoelectron spectrum, without spin–orbit coupling, though beyond about 20 eV a real band often breaks up into satellites. Levels that DFT puts deeper than 40 eV only keep DFT's energies, and are marked so. A level's make-up is Löwdin's, in the free atoms' orbitals.", "dipole_and_polarisability": "ωB97M-V without its VV10 term, in PySCF, with all electrons in x2c-TZVPPall and diffuse functions. The polarisability is the electronic part alone, from the dipole in small static fields."}, "checks_against_measurements": ["On 13 measured peak cross sections of main-group molecules (etchants, CO2 and halides of Si, Ga, Ge and Sn), BEB on Hartree–Fock's levels is off by a mean of 1.54 Å² (20.6%), and it misses the limits that were set beforehand (20% in values, 50% in their differences, and 85% of those with the right sign). Its mean signed error is -9.8%, and its largest is 3.71 Å². Its differences between related molecules are 38% off, and 10 of the 11 that are clearly not zero have the right sign. On those 13, BEB on G₀W₀'s levels is off by 22.7%, and misses the limits too. On 7 more (alcohols, oxides of nitrogen and C2H2), which are too few to judge, the two are off by 12.5% and 20.6%, or 16.1% and 19.5% with a rough value for SiMe4.", "The rates, and the cross sections away from the peak, aren't checked.", "On 240 measured photoelectron bands up to 20 eV, of 50 small closed-shell molecules with no metal (matched in order), G₀W₀ is off by a mean of 0.24 eV (1.6%) and at most 1.0 eV, which passes the limit of 3% that was set beforehand. On 58 measured first bands of closed shells, many with heavy atoms, G₀W₀ is off by a mean of 0.15 eV (1.3%) and at most 0.5 eV, which passes the limit of 3% that was set beforehand. Radicals' aren't checked.", "On 16 measured polarisabilities (of hydrides, halides, three metallocenes and OsO4), ωB97M-V is off by a mean of 0.31 Å³ (3.6%), which passes the limit of 6% that was set beforehand, as do its trends. It had no case like this one, so this counts as unchecked."], "vertical_ionisation_energy_eV": {"ωB97M-V": 11.42, "PBE0-D3(BJ)": 10.87, "r²SCAN-D4": 10.5, "B2GP-PLYP-D3(BJ)": 11.55, "CCSD(T)": 11.66}, "Hartree–Fock_orbitals_[binding_eV,kinetic_eV,electrons]": [[12.5, 28.0, 2, "moved to the ionisation energy"], [12.7, 26.4, 2], [12.9, 22.7, 4], [13.4, 21.6, 4], [14.3, 24.7, 2], [15.6, 25.4, 2], [15.7, 42.0, 4], [17.1, 27.1, 2], [20.7, 31.0, 2], [29.7, 14.3, 4], [36.1, 72.0, 2], [559.5, 794.3, 2]], "BEB_cross_section_Å²": {"12 eV": 0.0588, "15 eV": 1.23, "20 eV": 4.5, "30 eV": 9.08, "50 eV": 12.7, "70 eV": 13.4, "100 eV": 12.9, "200 eV": 10.1, "500 eV": 5.83, "1000 eV": 3.51}, "its_peak": {"eV": 72, "Å²": 13.4}, "BEB_rate_coefficient_for_Maxwellian_electrons_m³_per_s": {"kT = 2 eV": {"value": 1.6e-16, "with_the_methods'_highest_and_lowest_ionisation_energies": [1.6e-16, 2e-16]}, "kT = 3 eV": {"value": 1.8e-15, "with_the_methods'_highest_and_lowest_ionisation_energies": [1.8e-15, 2.1e-15]}, "kT = 5 eV": {"value": 1.5e-14, "with_the_methods'_highest_and_lowest_ionisation_energies": [1.5e-14, 1.6e-14]}, "kT = 10 eV": {"value": 8.8e-14, "with_the_methods'_highest_and_lowest_ionisation_energies": [8.7e-14, 9.1e-14]}}, "on_G₀W₀'s_levels": {"G₀W₀_levels_[binding_eV,kinetic_eV,electrons,make-up]": [[11.9, 33.7, 2, "30% O 2p, 30% H 1s"], [12.0, 31.6, 2, "44% H 1s, 32% O 2p"], [12.4, 23.2, 4, "85% Cl 3p"], [12.8, 23.0, 2, "92% Cl 3p"], [12.9, 20.6, 2, "81% Cl 3p"], [13.6, 25.6, 2, "69% Cl 3p"], [14.4, 36.8, 4, "53% O 2p"], [14.8, 28.8, 2, "57% Cl 3p"], [16.1, 27.0, 2, "25% O 2p, 23% H 1s"], [19.1, 27.8, 2, "41% O 2p, 30% Si 3s"], [25.4, 14.5, 4, "84% Cl 3s"], [30.7, 72.4, 2, "77% O 2s"], [523.1, 793.8, 2, "100% O 1s", "DFT's"]], "BEB_cross_section_Å²": {"12 eV": 0.0118, "15 eV": 1.57, "20 eV": 5.23, "30 eV": 10.2, "50 eV": 14.0, "70 eV": 14.6, "100 eV": 14.0, "200 eV": 10.9, "500 eV": 6.26, "1000 eV": 3.76}, "its_peak": {"eV": 70, "Å²": 14.6}, "BEB_rate_coefficient_for_Maxwellian_electrons_m³_per_s": {"kT = 2 eV": 2e-16, "kT = 3 eV": 2.2e-15, "kT = 5 eV": 1.7e-14, "kT = 10 eV": 9.9e-14}, "agreement": "Its first level, at 11.86 eV, is 4% above ωB97M-V's vertical ionisation energy. Its peak is 9% above that on Hartree–Fock's levels, and its rate at kT = 3 eV is 20% above theirs."}, "in_ωB97M-V": {"dipole_moment_D": 0.88, "mean_polarisability_Å³": 11.6}, "atoms_in_ωB97X-D3(BJ)_Å": "Al 0.000 0.000 0.000; Cl -1.090 -1.759 -0.015; Cl -0.947 1.788 -0.451; Si 3.132 0.524 0.663; O 1.619 -0.024 0.377; H 3.389 0.520 2.123; H 4.110 -0.361 -0.014; H 3.284 1.906 0.143", "run_times": ["ωB97X-D3(BJ) relaxations of a neutral species, with its vibrations, and its single points in four functionals and with spin–orbit coupling, and its ions at that structure, its Hartree–Fock orbitals and its dipole in small fields, in PySCF (8 atoms): 501 s on 4 vCPUs (AMD EPYC).", "ωB97X-D3(BJ) single points of a neutral and its cation, with the neutral's Hartree–Fock orbitals and G0W0 levels, in PySCF (8 atoms): 115 s on 4 vCPUs (Intel Xeon)."]}